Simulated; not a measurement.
{"formula": "YTiAu4", "space_group": "P4/mmm", "property": "magnetocrystalline anisotropy and orbital moments", "method": {"name": "r²SCAN with spin–orbit coupling, in the projected form, by second variation, summed by tetrahedra", "program": "dft", "known_error": "On 20 ferromagnetic metals in our tests, given their measured structures and orders, it had the measured easy direction for 16 and the anisotropy constant within a factor of two for 10, but another order can reverse its sign. r²SCAN has no unique form for spins that can tilt. On 60 random magnets with small cells, in the DFT code but with smearing, older PAW data and coarser k-meshes, the spin–orbit part in its multicollinear form, which we trust less, differed from the projected form's by a median of 21%, and had the other sign for 6. In the projected form, second variation came within 10% of self-consistent runs for 56 of the 58 of those that had both."}, "notes": ["With so heavy an element, second variation can be a third off a self-consistent result.", "The anisotropy is for 0 K, and includes the dipolar energy. We haven't tested the orbital moments against measurements.", "An element's sites are numbered as they come in the structure.", "The remaining notes are on the crystal's structure and ground state.", "r²SCAN can give a metal moments that are too large, or that the real one lacks, and can choose the wrong order."], "structure": {"cell": {"a": 3.569, "c": 8.866}, "sites": [["Y", "1a", 0, 0, 0], ["Ti", "1d", 0.5, 0.5, 0.5], ["Au", "2g", 0, 0, 0.3443], ["Au", "2h", 0.5, 0.5, 0.1803]], "relaxed_in": "r²SCAN", "starting_structure": "a calculated one from the Alexandria database"}, "values": {"anisotropy_constant_MJ_per_m3": 0.055, "anisotropy_energy_meV_per_magnetic_atom": 0.039, "easy_axis": "c", "direction_is_clear_of_the_k_point_error": true, "orbital_moments_μB": {"spins along c": {"Ti": 0.092, "Au1": 0.003}, "spins along a": {"Ti": 0.007, "Au1": 0.003}}}, "ground_state": {"method": "r²SCAN", "program": "dft", "energy_above_hull_meV_per_atom": 46, "magnetic_order": "antiferromagnetic", "kind_of_order_is_decided_in_this_method": false}, "notes_on_the_results": {"notes": ["In the calculated order, spins are parallel out to 7.98 Å, and opposed in all of the Ti–Ti pairs at 8.87 Å and in all at 9.56 Å. The real crystal's pattern can be another.", "Spin–orbit coupling is added to the collinear state by second variation. In r²SCAN the spin moments within atomic spheres are Ti ±0.62 μB.", "The easy axis is c. Spins at right angles to it, along a, cost 0.0390 meV per magnetic atom more, so K = 0.055 MJ/m³, to within about 0.012 from the k-points and how they are summed.", "In meV per magnetic atom, the energy along a less that along c is made of +0.041 from spin–orbit coupling in second variation with smearing, +0.003 from removing the smearing and −0.005 from the dipolar fields between the atoms (without a sample's shape). Half the change in each element's spin–orbit energy is Y +0.004, Ti −0.021, Au +0.048. That splits what two elements cause together equally between them, and would add up to the first part if second order were exact.", "Orbital moments are means over a site's atoms, projected on orthogonalised (Löwdin) atomic orbitals, in second variation, and positive where parallel to the atom's spin.", "The dipolar part is summed over the spin density of the run without spin–orbit coupling. It leaves out each atom's field on itself, taking an atom to be all the points that lie nearest to it.", "In its projected form, r²SCAN sees the spin density only along the direction that is being tested, so a tilt of the spins away from that direction has no exchange field.", "The finest k-mesh has 2,904 points. The directions' energies are summed on it by tetrahedra, which have no smearing but converge more slowly with the k-mesh. The density, the spin and orbital moments and the elements' shares have a Gaussian smearing of 0.1 eV. The PAW data and the cutoff, of 462 eV, are the defaults of the DFT code."]}, "run_times": {"this_property": ["r²SCAN single point (12 atoms, 363 k-points, spin-polarised): 42 s on 8 vCPUs (Intel Xeon).", "NumPy and SciPy, dipolar sum over the spin density: 6 s on 8 vCPUs (Intel Xeon).", "r²SCAN single point with force-theorem magnetic anisotropy, continued from the converged state (12 atoms, 363 k-points, 2,904-point k-mesh for the non-self-consistent bands, spin-polarised): 9.2 min on 8 vCPUs (Intel Xeon).", "Together these used 80 vCPU-minutes."]}}